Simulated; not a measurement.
{"material": "amorphous Si₈₄Ca₁₆ oxynitride with 72% N", "family": "silicate glasses and oxynitrides", "design": {"base": "Si", "second": "Ca", "second_percent": 16, "third": null, "third_percent": 0, "fourth": null, "fourth_percent": 0, "nitrogen": 72}, "nominal_atomic_percent": {"Ca": 6.8, "N": 41.4, "O": 16.1, "Si": 35.7}, "method": "One cell of this glass, which learned potentials quenched from the melt and DFT then relaxed. One cell's values scatter about the glass's. Springs kept the hot anions from pairing. So fast a quench leaves more disorder than a real glass has, and the composition may really crystallise or unmix. VASP then calculated the cells in r²SCAN+rVV10 at one k-point, without spin. A cell counts as relaxed if no force is over 0.15 eV/Å. A learned potential proposes how the ions follow a strain or a field, and directions in which it slides are pinned. That can leave one cell's modulus a fifth too high. The moduli are Voigt's averages, an upper bound. Neighbours are counted within 1.32 times the cation's usual distance to its three nearest anions, and their means are over the cations. The mean bond length averages each kind of bond's median. The formation energy is from the elements' crystals and molecules, whose runs had their own cutoff and k-meshes, with no correction. The electrons' responses are plain r²SCAN's. The spectrum is of independent electrons on a finer mesh, with the empty bands raised by HSE06's shift. Tauc's line is fitted where α is 30,000 to 200,000 per cm, and no gap is given where it ends well below the cells' lowest transitions. The index is at 633 nm, from ε∞ in a finite field, with that spectrum's dispersion.", "check_against_measurements": {"summary": "Against measurements on dense films and bulk glasses of oxides and oxynitrides, this method's mean error, and its root-mean-square error in a change, were: density 1% low and 5% (45 cases); Young's modulus 18% low and 21% (29 cases); index 1% high and 3% (34 cases); dielectric constant κ 3% low and 37% (76 cases); Tauc gap 13% low and 23% (31 cases, and 1 with no value). Over amorphous materials of all sorts, they were 1% high and 2% for 50 bond lengths, and 1% high and 13% for 53 coordination numbers. No formation energy or thermal conductivity was compared.", "properties": {"density": {"bar": "met", "least_change_taken_as_resolved": "12%"}, "Young's modulus": {"bar": "missed, with an error in a change of 21% (23% among films), against a bar of 11% and 64% for predicting no change", "least_change_taken_as_resolved": "26%"}, "refractive index": {"bar": "missed, with an error in a change of 4.1% among films, against a bar of 3.5% and 19% for predicting no change", "least_change_taken_as_resolved": "7%"}, "dielectric constant κ": {"bar": "missed, with an error in a change of 37% (45% among films), against a bar of 15% and 90% for predicting no change", "least_change_taken_as_resolved": "45%"}, "Tauc gap": {"bar": "missed, with an error in a change of 23%, against a bar of 9% and 39% for predicting no change", "least_change_taken_as_resolved": "26%"}, "mean bond length": {"bar": "missed, with an error in a change of 2.7% among films, against a bar of 2% and 22% for predicting no change", "least_change_taken_as_resolved": "4%"}, "mean coordination number": {"bar": "missed, with an error in a change of 13% (15% among films), against a bar of 10% and 69% for predicting no change", "least_change_taken_as_resolved": "17%"}}}, "atoms_in_the_cell": {"Ca": 7, "N": 42, "O": 16, "Si": 36}, "density_g_per_cm3": 2.856, "youngs_modulus_gpa": 163.17, "mean_coordination": 4.372, "mean_bond_length_angstrom": 1.906, "formation_energy_ev_per_atom": -1.651, "static_dielectric_constant": 9.448, "refractive_index": 1.889, "tauc_gap_ev": 5.035, "bulk_modulus_gpa": 111.686, "shear_modulus_gpa": 64.93, "electronic_dielectric_constant": 3.478, "hse06_gap_between_levels_at_gamma_ev": 4.148, "failures": [], "structure_from_the_learned_potential": {"cubic_cell_side_angstrom": 10.765, "positions_angstrom": {"Ca": [[0.696, 0.355, 1.373], [7.094, 10.05, 3.323], [7.462, 4.857, 0.193], [3.634, 9.477, 5.037], [9.222, 7.653, 1.255], [3.745, 6.189, 10.294], [2.954, 2.025, 4.263]], "N": [[8.135, 1.133, 7.431], [4.97, 0.88, 5.79], [9.015, 0.923, 0.514], [9.458, 5.854, 2.806], [8.996, 3.235, 1.4], [0.677, 0.444, 7.68], [1.494, 3.433, 8.33], [8.952, 10.009, 9.182], [4.488, 1.853, 0.352], [4.301, 0.08, 8.788], [7.328, 7.568, 3.174], [8.646, 7.023, 7.433], [4.882, 8.737, 3.149], [1.052, 9.597, 5.158], [4.401, 3.305, 2.356], [2.729, 4.152, 0.072], [8.594, 3.016, 9.385], [9.679, 9.622, 6.881], [10.552, 5.316, 8.476], [3.989, 0.549, 2.833], [1.213, 7.309, 0.636], [4.836, 9.896, 0.524], [4.252, 8.517, 7.208], [0.187, 8.077, 8.795], [7.762, 5.566, 5.239], [7.539, 9.278, 0.689], [7.23, 9.125, 6.797], [9.768, 3.35, 6.751], [6.747, 0.747, 9.784], [9.086, 0.829, 3.115], [7.481, 2.617, 5.38], [6.626, 1.363, 2.169], [5.674, 8.427, 9.274], [2.87, 5.953, 8.0], [1.447, 7.174, 3.716], [9.465, 7.844, 4.829], [5.769, 2.392, 7.733], [5.37, 3.797, 4.921], [0.481, 2.325, 10.652], [5.805, 6.549, 7.093], [10.184, 3.378, 4.029], [1.063, 5.201, 5.914]], "O": [[0.813, 9.942, 10.157], [3.063, 1.707, 7.227], [2.901, 8.445, 9.619], [7.749, 4.696, 7.88], [7.541, 4.082, 3.114], [8.836, 6.54, 10.11], [5.08, 5.898, 3.121], [5.647, 7.286, 0.982], [1.047, 1.305, 3.368], [3.39, 6.742, 5.466], [5.317, 4.558, 0.037], [2.497, 9.249, 1.974], [9.988, 1.051, 5.45], [0.065, 8.84, 2.621], [1.245, 2.536, 5.846], [2.88, 4.686, 3.991]], "Si": [[9.742, 6.818, 8.793], [4.076, 9.806, 2.105], [5.741, 7.355, 2.704], [9.286, 4.12, 8.188], [7.407, 5.928, 6.885], [4.548, 1.136, 7.452], [8.811, 8.276, 6.334], [5.077, 0.538, 10.285], [6.057, 8.689, 0.183], [4.123, 9.157, 8.814], [1.51, 1.984, 7.417], [1.423, 5.106, 7.689], [0.259, 8.399, 4.258], [10.618, 9.856, 8.739], [5.005, 1.674, 2.061], [1.464, 7.969, 2.139], [3.972, 6.748, 6.998], [0.152, 10.531, 6.178], [5.986, 8.194, 7.581], [8.81, 2.049, 6.211], [9.209, 4.22, 2.805], [8.47, 6.632, 3.958], [4.199, 3.524, 0.591], [8.041, 10.567, 10.514], [10.323, 1.627, 3.813], [2.14, 5.962, 4.736], [8.232, 1.639, 1.925], [7.205, 1.961, 8.65], [7.07, 4.111, 4.644], [8.255, 10.255, 7.654], [1.318, 8.322, 10.083], [4.482, 4.473, 3.573], [5.856, 2.338, 5.898], [1.583, 3.347, 10.034], [9.593, 2.43, 10.729], [0.155, 3.784, 5.535]]}}, "structure_relaxed_by_dft": {"cubic_cell_side_angstrom": 10.748, "positions_angstrom": {"Ca": [[0.694, 0.328, 1.387], [7.085, 10.028, 3.293], [7.435, 4.859, 0.175], [3.651, 9.49, 5.022], [9.203, 7.654, 1.244], [3.729, 6.188, 10.29], [2.923, 2.028, 4.257]], "N": [[8.119, 1.139, 7.429], [5.032, 0.845, 5.766], [9.014, 0.91, 0.532], [9.448, 5.862, 2.788], [8.998, 3.233, 1.394], [0.666, 0.456, 7.679], [1.586, 3.404, 8.312], [8.929, 9.989, 9.182], [4.446, 1.862, 0.345], [4.282, 0.092, 8.768], [7.313, 7.562, 3.167], [8.656, 6.995, 7.419], [4.861, 8.723, 3.131], [1.063, 9.597, 5.142], [4.391, 3.308, 2.353], [2.702, 4.181, 0.101], [8.585, 2.995, 9.379], [9.686, 9.605, 6.895], [10.566, 5.276, 8.502], [3.963, 0.554, 2.832], [1.215, 7.28, 0.63], [4.809, 9.884, 0.512], [4.252, 8.506, 7.198], [0.189, 8.054, 8.776], [7.753, 5.565, 5.229], [7.511, 9.274, 0.717], [7.235, 9.106, 6.789], [9.758, 3.349, 6.76], [6.727, 0.744, 9.769], [9.032, 0.837, 3.144], [7.483, 2.63, 5.374], [6.602, 1.352, 2.138], [5.671, 8.428, 9.259], [2.879, 5.952, 8.002], [1.446, 7.163, 3.712], [9.456, 7.839, 4.821], [5.744, 2.387, 7.716], [5.363, 3.789, 4.914], [0.494, 2.303, 10.614], [5.805, 6.534, 7.092], [10.15, 3.382, 4.032], [1.058, 5.207, 5.915]], "O": [[0.798, 9.919, 10.15], [3.039, 1.582, 7.059], [2.894, 8.43, 9.598], [7.739, 4.685, 7.893], [7.529, 4.084, 3.096], [8.825, 6.525, 10.099], [5.062, 5.895, 3.127], [5.634, 7.272, 0.979], [1.028, 1.308, 3.35], [3.392, 6.73, 5.46], [5.297, 4.559, 0.031], [2.478, 9.243, 1.964], [9.967, 1.048, 5.449], [0.061, 8.829, 2.609], [1.228, 2.54, 5.825], [2.864, 4.68, 3.984]], "Si": [[9.745, 6.787, 8.782], [4.056, 9.799, 2.094], [5.726, 7.341, 2.701], [9.281, 4.104, 8.202], [7.408, 5.91, 6.881], [4.546, 1.114, 7.411], [8.81, 8.263, 6.333], [5.057, 0.552, 10.265], [6.039, 8.683, 0.186], [4.114, 9.153, 8.803], [1.522, 1.97, 7.389], [1.447, 5.089, 7.687], [0.264, 8.395, 4.253], [10.589, 9.83, 8.715], [4.982, 1.674, 2.055], [1.458, 7.945, 2.129], [3.981, 6.735, 6.992], [0.163, 10.523, 6.173], [5.984, 8.185, 7.569], [8.801, 2.054, 6.215], [9.201, 4.228, 2.788], [8.46, 6.631, 3.945], [4.174, 3.534, 0.599], [8.024, 10.553, 10.511], [10.29, 1.635, 3.81], [2.133, 5.955, 4.737], [8.212, 1.643, 1.928], [7.181, 1.965, 8.643], [7.059, 4.113, 4.629], [8.241, 10.244, 7.654], [1.311, 8.301, 10.064], [4.469, 4.464, 3.578], [5.866, 2.328, 5.883], [1.593, 3.342, 10.022], [9.59, 2.411, 10.716], [0.143, 3.794, 5.533]]}}, "run_times": ["melt and quench on the learned potential PET-MAD-S 1.6 (with VASP's single points, to correct its pressure), 6 runs (97 to 101 atoms): 6,539 to 9,449 s each on 4 vCPUs (AMD EPYC).", "r²SCAN+rVV10 relaxation in VASP, 6 runs (97 to 101 atoms): 272 to 1,332 s each on 16 vCPUs (AMD EPYC, Intel Xeon).", "r²SCAN response to a field in VASP, 4 runs (97 to 101 atoms): 634 to 1,443 s each on 16 vCPUs (AMD EPYC, Intel Xeon).", "r²SCAN+rVV10 force constants in VASP, 4 runs (97 to 101 atoms): 523 to 775 s each on 16 vCPUs (AMD EPYC, Intel Xeon).", "r²SCAN+rVV10 elastic constants in VASP, 6 runs (97 to 101 atoms): 757 to 993 s each on 16 vCPUs (AMD EPYC, Intel Xeon).", "HSE06 levels in VASP, 4 runs (97 to 101 atoms): 93 to 197 s each on 16 vCPUs (AMD EPYC, Intel Xeon).", "r²SCAN optical spectrum in VASP, 4 runs (97 to 101 atoms): 432 to 641 s each on 16 vCPUs (AMD EPYC, Intel Xeon)."]}